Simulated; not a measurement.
{"material": "amorphous Ti₇₉Ta₂₁ oxide", "family": "optical oxide films and glasses", "design": {"base": "Ti", "second": "Ta", "second_percent": 21, "third": null, "third_percent": 0, "fourth": null, "fourth_percent": 0}, "nominal_atomic_percent": {"O": 67.79, "Ta": 6.76, "Ti": 25.44}, "method": "One cell of this glass, which learned potentials quenched from the melt and DFT then relaxed. One cell's values scatter about the glass's. Springs kept the hot anions from pairing. So fast a quench leaves more disorder than a real glass has, and the composition may really crystallise or unmix. VASP then calculated the cells in r²SCAN+rVV10 at one k-point, without spin. A cell counts as relaxed if no force is over 0.15 eV/Å. A learned potential proposes how the ions follow a strain or a field, and directions in which it slides are pinned. That can leave one cell's modulus a fifth too high. The moduli are Voigt's averages, an upper bound. Neighbours are counted within 1.32 times the cation's usual distance to its three nearest anions, and their means are over the cations. The mean bond length averages each kind of bond's median. The formation energy is from the elements' crystals and molecules, whose runs had their own cutoff and k-meshes, with no correction. The electrons' responses are plain r²SCAN's. The spectrum is of independent electrons on a finer mesh, with the empty bands raised by HSE06's shift. Tauc's line is fitted where α is 30,000 to 200,000 per cm, and no gap is given where it ends well below the cells' lowest transitions. The index is at 633 nm, from ε∞ in a finite field, with that spectrum's dispersion.", "check_against_measurements": {"summary": "Against measurements on dense films and bulk glasses of oxides and oxynitrides, this method's mean error, and its root-mean-square error in a change, were: density 1% low and 5% (45 cases); Young's modulus 18% low and 21% (29 cases); index 1% high and 3% (34 cases); dielectric constant κ 3% low and 37% (76 cases); Tauc gap 13% low and 23% (31 cases, and 1 with no value). Over amorphous materials of all sorts, they were 1% high and 2% for 50 bond lengths, and 1% high and 13% for 53 coordination numbers. No formation energy or thermal conductivity was compared.", "properties": {"density": {"bar": "met", "least_change_taken_as_resolved": "12%"}, "Young's modulus": {"bar": "missed, with an error in a change of 21% (23% among films), against a bar of 11% and 64% for predicting no change", "least_change_taken_as_resolved": "26%"}, "refractive index": {"bar": "missed, with an error in a change of 4.1% among films, against a bar of 3.5% and 19% for predicting no change", "least_change_taken_as_resolved": "7%"}, "dielectric constant κ": {"bar": "missed, with an error in a change of 37% (45% among films), against a bar of 15% and 90% for predicting no change", "least_change_taken_as_resolved": "57%"}, "Tauc gap": {"bar": "missed, with an error in a change of 23%, against a bar of 9% and 39% for predicting no change", "least_change_taken_as_resolved": "26%"}, "mean bond length": {"bar": "missed, with an error in a change of 2.7% among films, against a bar of 2% and 22% for predicting no change", "least_change_taken_as_resolved": "4%"}, "mean coordination number": {"bar": "missed, with an error in a change of 13% (15% among films), against a bar of 10% and 69% for predicting no change", "least_change_taken_as_resolved": "17%"}}}, "atoms_in_the_cell": {"O": 67, "Ta": 6, "Ti": 26}, "density_g_per_cm3": 4.729, "youngs_modulus_gpa": 122.032, "mean_coordination": 5.594, "mean_bond_length_angstrom": 1.928, "formation_energy_ev_per_atom": -3.237, "bulk_modulus_gpa": 109.22, "shear_modulus_gpa": 46.443, "failures": [], "structure_from_the_learned_potential": {"cubic_cell_side_angstrom": 10.599, "positions_angstrom": {"O": [[5.885, 4.234, 4.423], [2.184, 7.321, 4.384], [3.595, 4.785, 10.288], [3.122, 9.582, 9.442], [6.654, 0.275, 6.339], [8.63, 10.207, 9.553], [10.247, 1.971, 3.615], [5.972, 5.119, 6.924], [9.966, 0.067, 1.899], [2.407, 0.526, 1.465], [7.462, 4.181, 9.94], [9.942, 4.848, 8.076], [7.077, 0.433, 1.895], [6.783, 8.495, 4.711], [9.18, 4.05, 5.457], [1.298, 9.956, 3.591], [3.068, 1.489, 8.275], [4.473, 2.283, 5.642], [4.019, 6.948, 8.159], [9.885, 8.041, 9.552], [4.622, 6.372, 3.113], [3.894, 7.677, 0.068], [6.605, 1.365, 10.108], [9.578, 1.308, 6.538], [2.094, 6.179, 1.672], [1.181, 6.054, 9.442], [1.485, 3.232, 9.397], [6.479, 8.055, 7.419], [7.561, 2.712, 7.024], [2.587, 0.135, 5.738], [8.441, 8.805, 0.996], [1.524, 6.05, 6.679], [3.681, 4.14, 2.568], [9.968, 4.32, 0.005], [1.228, 4.651, 3.932], [3.589, 5.254, 5.251], [0.78, 3.266, 6.732], [9.266, 4.568, 2.729], [4.907, 10.268, 0.756], [8.939, 6.266, 0.676], [4.042, 2.307, 0.337], [7.022, 5.647, 2.063], [3.62, 8.761, 2.553], [8.45, 6.862, 5.909], [8.905, 2.442, 1.233], [0.784, 10.331, 7.873], [4.809, 10.086, 4.5], [0.152, 0.65, 10.092], [6.373, 3.281, 1.647], [8.624, 10.435, 4.464], [1.186, 2.63, 1.424], [4.58, 1.585, 2.75], [2.364, 8.496, 6.814], [6.419, 8.679, 9.774], [1.191, 8.858, 0.693], [5.311, 3.02, 8.494], [4.528, 7.756, 5.428], [9.246, 2.254, 8.872], [6.321, 8.204, 2.13], [7.633, 2.116, 3.999], [8.786, 9.411, 7.229], [3.234, 4.272, 7.617], [2.317, 1.883, 3.66], [4.561, 9.686, 7.538], [8.15, 6.575, 8.675], [9.128, 7.688, 3.386], [0.004, 8.658, 5.534]], "Ta": [[2.64, 10.391, 7.673], [3.55, 3.149, 9.143], [2.639, 5.743, 3.434], [8.779, 8.571, 5.004], [7.154, 2.692, 8.936], [3.009, 9.434, 0.887]], "Ti": [[8.331, 4.31, 1.126], [5.713, 9.368, 6.037], [8.094, 7.254, 1.971], [5.665, 1.629, 1.202], [10.199, 3.813, 3.999], [2.996, 2.505, 1.966], [4.998, 8.159, 3.612], [4.695, 8.414, 8.97], [2.673, 6.255, 10.546], [10.131, 9.637, 0.252], [8.174, 8.575, 8.726], [3.189, 6.845, 6.497], [9.745, 0.392, 8.201], [3.822, 1.09, 4.522], [1.305, 4.691, 7.766], [9.605, 3.273, 7.05], [6.595, 9.508, 0.88], [1.656, 8.975, 5.092], [0.907, 0.826, 2.735], [9.845, 6.08, 9.599], [0.112, 2.615, 10.469], [4.806, 4.104, 5.969], [7.93, 1.29, 5.584], [7.224, 6.408, 7.097], [5.596, 4.668, 2.769], [8.592, 1.279, 2.668]]}}, "structure_relaxed_by_dft": {"cubic_cell_side_angstrom": 10.611, "positions_angstrom": {"O": [[5.867, 4.201, 4.461], [2.238, 7.335, 4.411], [3.612, 4.81, 10.299], [3.122, 9.573, 9.448], [6.628, 0.299, 6.291], [8.648, 10.229, 9.528], [10.274, 1.959, 3.585], [5.959, 5.121, 6.95], [9.977, 0.033, 1.913], [2.422, 0.534, 1.478], [7.443, 4.204, 9.95], [9.946, 4.86, 8.077], [7.074, 0.436, 1.901], [6.778, 8.557, 4.691], [9.206, 4.007, 5.428], [1.371, 9.972, 3.601], [3.064, 1.482, 8.332], [4.452, 2.266, 5.653], [4.032, 6.956, 8.156], [9.879, 8.059, 9.572], [4.654, 6.371, 3.144], [3.908, 7.688, 0.057], [6.619, 1.392, 10.14], [9.577, 1.309, 6.544], [2.125, 6.201, 1.685], [1.169, 6.06, 9.466], [1.498, 3.264, 9.424], [6.474, 8.078, 7.423], [7.568, 2.732, 7.017], [2.563, 0.16, 5.773], [8.429, 8.818, 0.97], [1.543, 6.055, 6.699], [3.699, 4.143, 2.586], [9.957, 4.322, 10.604], [1.253, 4.652, 3.926], [3.6, 5.245, 5.268], [0.787, 3.266, 6.756], [9.3, 4.537, 2.704], [4.912, 10.293, 0.733], [8.943, 6.272, 0.673], [4.053, 2.33, 0.353], [7.048, 5.654, 2.102], [3.64, 8.744, 2.528], [8.392, 6.85, 5.868], [8.926, 2.42, 1.213], [0.768, 10.325, 7.891], [4.74, 10.054, 4.512], [0.144, 0.674, 10.127], [6.407, 3.279, 1.682], [8.647, 10.459, 4.475], [1.188, 2.638, 1.432], [4.578, 1.571, 2.768], [2.386, 8.509, 6.812], [6.428, 8.705, 9.774], [1.2, 8.89, 0.68], [5.31, 3.012, 8.483], [4.587, 7.731, 5.456], [9.248, 2.269, 8.877], [6.327, 8.208, 2.126], [7.664, 2.13, 3.98], [8.774, 9.393, 7.195], [3.234, 4.26, 7.622], [2.305, 1.9, 3.669], [4.568, 9.722, 7.555], [8.167, 6.605, 8.656], [9.106, 7.73, 3.384], [0.004, 8.627, 5.503]], "Ta": [[2.641, 10.406, 7.693], [3.549, 3.156, 9.179], [2.684, 5.741, 3.447], [8.775, 8.601, 5.034], [7.16, 2.707, 8.944], [3.039, 9.447, 0.883]], "Ti": [[8.325, 4.308, 1.134], [5.697, 9.388, 6.048], [8.094, 7.256, 1.972], [5.663, 1.633, 1.207], [10.245, 3.795, 3.98], [2.991, 2.51, 1.989], [5.018, 8.167, 3.629], [4.703, 8.419, 8.973], [2.674, 6.272, 10.565], [10.148, 9.653, 0.246], [8.165, 8.591, 8.721], [3.214, 6.846, 6.492], [9.759, 0.411, 8.196], [3.791, 1.083, 4.526], [1.31, 4.702, 7.792], [9.619, 3.297, 7.05], [6.618, 9.517, 0.891], [1.667, 8.977, 5.101], [0.917, 0.797, 2.714], [9.841, 6.098, 9.607], [0.1, 2.63, 10.495], [4.79, 4.077, 6.026], [7.929, 1.32, 5.581], [7.2, 6.42, 7.095], [5.621, 4.658, 2.808], [8.607, 1.272, 2.661]]}}, "run_times": ["melt and quench on the learned potential PET-MAD-S 1.6 (with VASP's single points, to correct its pressure), 6 runs (96 to 103 atoms): 4,064 to 11,434 s each on 4 vCPUs (AMD EPYC, Intel Xeon).", "r²SCAN+rVV10 relaxation in VASP, 6 runs (96 to 103 atoms): 634 to 6,571 s each on 16 vCPUs (AMD EPYC, Intel Xeon).", "r²SCAN response to a field in VASP, 4 runs (96 to 103 atoms): 1,171 to 1,862 s each on 16 vCPUs (AMD EPYC, Intel Xeon).", "r²SCAN+rVV10 force constants in VASP, 4 runs (96 to 103 atoms): 733 to 1,206 s each on 16 vCPUs (AMD EPYC, Intel Xeon).", "r²SCAN+rVV10 elastic constants in VASP, 6 runs (96 to 103 atoms): 985 to 3,272 s each on 16 vCPUs (AMD EPYC).", "HSE06 levels in VASP, 4 runs (96 to 103 atoms): 158 to 501 s each on 16 vCPUs (AMD EPYC, Intel Xeon).", "r²SCAN optical spectrum in VASP, 4 runs (96 to 103 atoms): 568 to 1,203 s each on 16 vCPUs (AMD EPYC)."]}